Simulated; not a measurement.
{"formula": "YPdAl", "space_group": "Pbcm", "property": "optical response and colour of a metal", "method": {"name": "r²SCAN", "program": "dft", "known_error": "In our tests on 21 metals, its reflectance near 633 nm missed the measured one by 4 percentage points in the median, but by 19 to 28 in copper, TiN and AuAl₂, and in an earlier test by 38 in VN."}, "notes": ["The spectrum is that of independent particles, without local fields or spin–orbit coupling. The free electrons' damping isn't calculated, but taken as 0.1 eV. The transitions between bands are smeared by 0.1 eV, and their lifetimes, which would smooth peaks and dips, are left out.", "A reflectance is a flat surface's at normal incidence, and the colour is that of its mirror reflection in daylight. They and ε are means over polarisations. The film is free-standing and has that mean ε, and the sunlight is AM1.5G. The sphere is far smaller than the wavelength, and a value for a range is a mean over photon energy.", "The lowest plasmon is taken as the first energy at which ε₁ rises through zero with an ε₂ under 2, or under 5 if that zero is sharp. The strongest peak of energy loss can lie far higher. Over 8 eV ε₁ often grazes zero, so the plasmon can be many eV wide, and another zero could have counted. Its energy hasn't been tested against measurement."], "caution": "The crystal's structure or ground state is in some doubt; see the notes after the results.", "values": {"unscreened_plasma_energy_of_free_electrons_eV": 3.37, "least_unscreened_plasma_energy_over_polarisations_eV": 3.09, "polarisation_of_plasmon_and_onset": "along c", "lowest_plasmon_eV": 13.94, "interband_onset_eV": null, "reflectance_percent": {"450 nm": 41, "550 nm": 55, "633 nm": 60, "650 nm": 60}, "permittivity_at_633_nm": {"ε1": -6.8, "ε2": 14}, "interband_ε2": {"0.5 eV": 82, "0.75 eV": 56, "1 eV": 41, "1.25 eV": 28, "1.5 eV": 22, "2 eV": 13, "3 eV": 8.5, "5 eV": 7.4}, "plasmonic_quality_−ε1/ε2_at_633_nm": 0.49, "colour_CIELAB": {"L*": 79, "a*": -1, "b*": 13, "C*": 13}, "sunlight_absorbed_by_an_opaque_piece_percent": 39, "daylight_through_a_10_nm_film_percent": 36, "width_of_hyperbolic_range_eV": 0.0, "absorption_of_a_small_sphere_in_water_um2_per_um3": {"400 to 700 nm": 25, "700 to 1350 nm": 5.3}, "mean_interband_ε2_from_800_to_2500_nm": 43}, "structure": {"cell": {"a": 5.496, "b": 7.925, "c": 5.486}, "sites": [["Y", "4d", 0.1494, 0.102, 0.25], ["Pd", "4d", 0.3594, 0.4617, 0.25], ["Al", "4c", 0.6425, 0.25, 0]], "relaxed_in": "r²SCAN", "starting_structure": "a calculated one from the Alexandria database"}, "ground_state": {"method": "r²SCAN", "program": "dft", "energy_above_hull_meV_per_atom": 34, "magnetic_order": "none"}, "notes_on_the_results": {"notes": ["The free electrons' plasma energy is 3.37 eV (3.1 along a, 3.2 along b and 3.8 along c). The plasmon is given for light polarised along c, where the crystal conducts best. With the transitions between bands, the lowest plasmon lies at 13.94 eV, where that polarisation's ε₁ rises through zero and ε₂, with the free electrons' part, is 0.74.", "For light polarised along c, the ε₂ of the transitions between bands is already over 1 at 0.3 eV, the lowest energy that is looked at, so no onset is given. A clear window, in which it stays under 1 just above the plasmon, is looked for only where the plasmon lies under 5 eV.", "At 633 nm, depending on the polarisation, it reflects 55% along a, 60% along b and 64% along c, a contrast of 8 points by the unrounded values.", "The absorption of a small sphere of it in water has no strong, clear peak between 0.5 and 5 eV, but rises to 65 μm² per μm³ by 5 eV. The sphere's plasmon needs ε₁ near −3.5 and a small ε₂.", "From 2.77 eV to 4.58 eV, ε₁ is negative for one polarisation and positive for another. But to count as hyperbolic it has to be larger in size than ε₂ in both, and no such range is 0.05 eV wide. Within that stretch it comes nearest at 3.88 eV, where ε is 0.88 + 7.3i along a, 3.4 + 8.6i along b and −2.0 + 7.5i along c.", "The remaining notes are on the crystal's structure and ground state.", "The crystal lies 34 meV per atom above another structure of this formula, one from the Materials Project in space group Pnma."]}, "run_times": {"this_property": ["r²SCAN single point with independent-particle optics (12 atoms, 240 k-points, 60-point k-mesh for the optics, 175 bands, k·p interpolation between the k-points): 2.9 min on 4 vCPUs (Intel Xeon)."]}}